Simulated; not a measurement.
{"fragment": "CH3CHI", "formula": "C2H4I", "face": "Rh(111)", "about": "Part of a network of reactions for the thermal atomic layer deposition of Rh on itself. The slab was cut from the crystal at rev-vdW-DF2's lattice (a = 3.811 Å), and is 6.6 Å thick, with its lowest 50% of atoms held. In rev-vdW-DF2's tests of this slab with Cl, CO and an adatom, a finer k-mesh than the energies' moved an energy of adsorption by up to 0.01 eV (0.6%), a wider cell (where the site was the same) by 0.04 eV (2.1%), and more held layers by 0.06 eV (3.0%), where the percentages are of those energies' mean size. The clean slab has no moment in rev-vdW-DF2, but r²SCAN+rVV10 has a magnetic state that is 3 meV an atom lower, which isn't used.", "method": "Plane-wave PAW DFT. rev-vdW-DF2 made the structures and vibrations, from starts that learned potentials proposed, and r²SCAN+rVV10, optB88-vdW and RPBE are single points on those structures. optB88-vdW is close kin to rev-vdW-DF2, so their agreement shows little, and RPBE has no dispersion, so it binds large fragments too weakly. A star marks what is adsorbed. Each fragment is alone in its cell on a clean face, where a film that grows is crowded and rough. Energies are electronic, with no zero-point energy unless they say so. The slab is Rh64, with its lowest 32 atoms held, in a cell of 1.01 nm² by 25 Å, with a dipole correction. Its k-mesh is 2×2 shifted for structures and 3×3 shifted for energies, which are extrapolated from a Gaussian smearing of 0.2 eV. Each energy had a search for lower electronic states. rev-vdW-DF2's also tested for a magnet, and the other methods have spin only where it found one. Free molecules and solids were relaxed in rev-vdW-DF2 too, in cells and meshes of their own, and each method has one cutoff for them and the slab. Atoms count as bonded within 1.22 times the sum of their covalent radii plus 0.1 Å, and hollows of different stacking aren't told apart. Wavenumbers are with the slab held still, so by the reduced mass the stretch of a bond to one of its atoms is too low, by up to about half where that atom is much the lighter.", "search": "The learned potential PET-MAD relaxed 112 starts, which were made by docking it at random sites. Another learned potential relaxed 144 more starts. DFT relaxed 3 of the proposed structures.", "known_errors": ["Against 9 binding energies of H, O and small molecules on Ru, Rh and Ir, derived from measurements, the mean absolute error was 0.33 eV (29% of the mean size) in rev-vdW-DF2, 0.49 (43%) in r²SCAN+rVV10, 0.33 (29%) in optB88-vdW and 0.29 (25%) in RPBE. In rev-vdW-DF2, all of them were too strong. RPBE's error is mostly that of NH₃ and two alkanes, which it binds too weakly or not at all. In rev-vdW-DF2, 7 differences between them of over 0.2 eV (0.61 on average) were 25% off, and 100% had the right sign. So rev-vdW-DF2 missed our pass mark (0.2 eV and 25%, with differences under 50% off and 85% right in sign). Trends between faces are barely tested. No measured case had a halogen, a precursor or a large ligand, or was on Mo or a compound.", "A random 75 early fragments were searched again, about three times as hard and from another seed. In rev-vdW-DF2 that found a state over 0.1 eV lower (3% of a mean formation energy) in 6 of them, by at most 0.8 eV. The larger ones among them had had about 50 to 65 starts on PET-MAD, where later ones have 112."], "first_starts_that_became_something_else_on_PET-MAD": {"CH3CH* + I*": 108, "CH3C* + H* + I*": 4}, "formation_energy_eV": {"reaction": "2 CH4(g) + HI(g) → CH3CHI* + 2.5 H2(g)", "rev-vdW-DF2": 1.95, "r²SCAN+rVV10": 2.01, "optB88-vdW": 1.96, "RPBE": 3.27, "range": "1.32 eV, 57% of their mean size (0.06 eV without RPBE)", "signs": "agree"}, "in_rev-vdW-DF2": {"bonded": "H to 1 Rh; I to 3 Rh", "bonds_to_the_slab_Å": {"H3–Rh(s)": [1.81], "I7–Rh(s)": [2.69, 2.75, 2.96]}, "own_bonds_Å": {"C1–H2": 1.1, "C1–H3": 1.26, "C1–H4": 1.1, "C1–C5": 1.41, "C5–H6": 1.09, "C5–I7": 2.13}, "bader_charge_e": 0.22, "bader_charges_e": {"C1": -0.01, "H2": 0.06, "H3": 0.01, "H4": 0.05, "C5": -0.28, "H6": 0.07, "I7": 0.32}, "work_function_eV": {"clean": 5.43, "with_it": 4.65}, "d_band_centre_of_the_bonded_atoms_when_clean_eV": -1.77, "largest_move_of_a_slab_atom_Å": 0.08, "wavenumbers_cm-1": "36 42 59 96 143 164 278 412 481 566 721 918 938 1138 1159 1237 1404 1556 2957 3026 3074", "structure_Å": "C1 0.00 0.00 2.97; H2 -0.94 0.21 3.50; H3 -0.43 -0.26 1.81; H4 0.58 0.91 2.76; C5 0.72 -1.12 3.45; H6 0.23 -1.99 3.89; I7 2.44 -1.68 2.34; Rh(s) -0.15 -0.24 0.02; Rh(s) 3.99 -2.63 0.00; Rh(s) 2.61 -0.25 0.07; Rh(s) 1.24 -2.63 0.05"}, "doubts": ["Some of these results are doubtful; see the notes after them."], "notes_on_the_results": {"doubts": ["In DFT 2 of its 3 starts didn't stay whole, and the lowest of those became CH3CH* + I*, so this minimum may be a high and short-lived one, whose energy is no guide to how strongly the face binds it."]}, "run_times": ["a search for a fragment's poses with the learned potential PET-MAD (71 atoms): 460 s on 16 vCPUs (AMD EPYC).", "relaxations with a learned potential, and not DFT (71 atoms): 27 s on one shared H100.", "rev-vdW-DF2 relaxation of a slab, 4 runs (64 to 71 atoms): 27 to 234 s each on 16 vCPUs (AMD EPYC).", "rev-vdW-DF2 single point on a slab, with a search for lower electronic states, 3 runs (64 to 71 atoms): 18 to 325 s each on 16 vCPUs (AMD EPYC).", "r²SCAN+rVV10 single point on a slab, with a search for lower electronic states, 2 runs (64 to 71 atoms): 101 to 152 s each on 16 vCPUs (AMD EPYC).", "optB88-vdW single point on a slab, with a search for lower electronic states, 2 runs (64 to 71 atoms): 40 to 59 s each on 16 vCPUs (AMD EPYC).", "RPBE single point on a slab, with a search for lower electronic states, 2 runs (64 to 71 atoms): 29 to 44 s each on 16 vCPUs (AMD EPYC).", "rev-vdW-DF2 force constants of an adsorbate by finite differences in the DFT code, 2 runs (71 atoms): 343 to 352 s each on 16 vCPUs (AMD EPYC)."]}